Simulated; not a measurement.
{"what": "The passage of one Ru atom through monolayer h-BN with no defect, at 4% biaxial tension.", "series": ["Metals through monolayer h-BN with no defect, at 4% biaxial tension (the metal changes)", "Ru through monolayer h-BN with no defect, under biaxial tension (the strain changes)"], "method": "Plane-wave PAW DFT in our DFT code, with a smooth cutoff about 510 eV, Gaussian smearing of 0.01 eV, a dipole correction and a search for lower electronic states at each minimum and top. Structures, and every value that names no other method, are from r²SCAN+rVV10 on Γ alone, at its own lattice constant. The values of HSE06+rVV10, rev-vdW-DF2, RPBE are single points at those structures, and not their own minima or saddles. HSE06's rVV10 has our DFT code's own fitted damping. RPBE has no dispersion. The periodic cell is neutral, with one guest, and the sheet free-standing, with no substrate, metal film or field. Energies are static, with no zero-point or thermal terms, and with collinear spin and no spin–orbit coupling.", "search": "The learned potential PET-MAD-S 1.6 proposed the structures: it dropped the atom on up to ten spots of each face (or of one, where they're alike) and put it at 16 random places in the sheet, all within 2.3 Å of the cell's middle, and relaxed 5 ways through, of which 2 had their minima relaxed in DFT. The minima and tops given here were then relaxed in r²SCAN+rVV10, with every atom free and the cell fixed, the tops by a climbing elastic band. The atom was also dropped on any of the usual sites that those lacked in r²SCAN+rVV10 itself. The path is the lowest over all those hops, which may be joined through copies by symmetry. Hops that looked far lower than the highest weren't climbed. No path was tried on which the atom stays behind in place of one of the sheet's, so a lower route may exist.", "lab_check": "The barriers are unchecked, as we found no measured one for a metal's passage through a known opening. Against related measurements, mostly on supported sheets or bulk crystals, r²SCAN+rVV10 missed two of our marks. Taking a top under the free atom's energy plus 0.3 eV as passable, it gave 4 of 5 reported outcomes (3 of them inferred with DFT's help), but not the only one that was blocked, Au at bilayer silica. For K on graphene it gave a binding 46% (0.46 eV) stronger, and a height just over 7% lower, than those on graphite, against marks of 25% and 7%. It met our marks on 6 bond lengths in graphene's holes (1.2% off on average; 4 are EXAFS fits of N-doped carbon powders) and on adatoms' sites and magnetism (5 of 6 right, but not Co's site).", "known_errors": "The search can miss a lower path or minimum. A second one, with other random starts and twice the effort, moved 5 of 58 random cases' barriers by over 0.1 eV: one down by 0.4 eV (53%), and four up by 8 to 14%. Another learned potential led DFT to a barrier over 0.1 eV lower in 2 of 27 (by 4 to 5%), and to such a deeper minimum in 1 of 28 (by 7% of its binding). Cells about twice as large moved 10 barriers by 0.05 eV on average (1.5% of their mean, but 45% of the smallest), and their binding energies by up to 7%, though the cases that depend most on the k-mesh weren't among them. In 4 cases VASP, on the same structures, differed by up to 0.02 eV in the barrier (at most 8%) and up to 0.13 eV in the binding energy (29% of that one).", "definitions": "A minimum counts if the guest has pulled none of the sheet's atoms from its place, or else only where no other was found. A landing is the lowest such one that an atom dropped from that side relaxed into, which can lie within the sheet, or at which the proposed paths stopped at over 0.5 Å from the middle on that side, if the way from there has the same top. A barrier is the path's top over that landing, so it leaves out the energy to get away again afterwards. The binding energy is the free atom's and the empty sheet's, less that of the deepest minimum that counts, which needn't lie on the path. A height is over the sheet's middle plane, as that lies about the atom. The solid metal is hcp Ru.", "empty_sheet": {"cell": "B36N36", "unstrained_lattice_constant_A": 2.499, "faces_are_alike": true, "widest_straight_channel_radius_to_the_nuclei_A": 1.5, "buckling_A": 0.0, "cell_moment_muB": {"r²SCAN+rVV10": 0.0, "HSE06+rVV10": 0.0, "rev-vdW-DF2": 0.0, "RPBE": 0.0}, "highest_filled_and_lowest_empty_level_from_the_upper_vacuum_eV": {"r²SCAN+rVV10": [-6.19, -1.14], "HSE06+rVV10": [-6.73, -1.08]}}, "free_atom_moment_muB": {"r²SCAN+rVV10": 4.0, "HSE06+rVV10": 4.0, "rev-vdW-DF2": 4.0, "RPBE": 4.0}, "energies": {"barrier_from_above_eV": {"r²SCAN+rVV10": 4.48, "HSE06+rVV10": 4.78, "rev-vdW-DF2": 4.36, "RPBE": 4.59}, "binding_energy_eV": {"r²SCAN+rVV10": 1.27, "HSE06+rVV10": 1.17, "rev-vdW-DF2": 1.52, "RPBE": 0.73}, "top_over_the_free_atom_eV": {"r²SCAN+rVV10": 3.21, "HSE06+rVV10": 3.61, "rev-vdW-DF2": 2.85, "RPBE": 3.86}, "deepest_minimum_over_the_solid_metal_eV": {"r²SCAN+rVV10": 5.4}, "top_over_the_solid_metal_eV": {"r²SCAN+rVV10": 9.89}}, "agreement": {"barrier_from_above": "The 4 functionals span 0.42 eV (9% of r²SCAN+rVV10's value), and agree on the sign.", "binding_energy": "The 4 functionals span 0.79 eV (62% of r²SCAN+rVV10's value), and agree on the sign.", "top_over_the_free_atom": "The 4 functionals span 1.01 eV (31% of r²SCAN+rVV10's value), and agree on the sign."}, "rates": {"about": "log₁₀ of the passages a second of an atom at the upper landing, by Arrhenius's law with an assumed, and not calculated, attempt frequency of 10¹³ per second. It leaves out getting away on the far side, and the atom's leaving by easier ways.", "at_100_C": {"r²SCAN+rVV10": -47.5, "HSE06+rVV10": -51.6, "rev-vdW-DF2": -45.9, "RPBE": -49.0, "spread_in_decades": 5.7}, "at_400_C": {"r²SCAN+rVV10": -20.5, "HSE06+rVV10": -22.8, "rev-vdW-DF2": -19.6, "RPBE": -21.4, "spread_in_decades": 3.1}}, "landing_from_above": {"height_A": 1.73, "nearest_neighbours_A": {"B": [2.27, 2.28, 2.28], "N": [2.34, 2.34, 2.35]}, "guest_hirshfeld_moment_muB": 1.85, "guest_bader_charge_e": 0.26, "largest_move_of_a_sheet_atom_A": 0.07, "cell_moment_muB": {"r²SCAN+rVV10": 2.0, "HSE06+rVV10": 2.0, "rev-vdW-DF2": 2.0, "RPBE": 2.0}, "highest_filled_and_lowest_empty_level_from_the_upper_vacuum_eV": {"r²SCAN+rVV10": [-4.31, -2.8], "HSE06+rVV10": [-4.99, -2.52]}}, "top_of_the_path": {"height_A": 0.0, "nearest_neighbours_A": {"B": [1.9, 2.0, 2.41], "N": [1.95, 2.09]}, "guest_hirshfeld_moment_muB": 1.48, "guest_bader_charge_e": 0.28, "sheet_bonds_opened": ["B–N from 1.50 to 3.30 Å", "B–N from 1.50 to 2.94 Å"], "largest_move_of_a_sheet_atom_A": 1.71, "cell_moment_muB": {"r²SCAN+rVV10": 2.0, "HSE06+rVV10": 2.0, "rev-vdW-DF2": 2.0, "RPBE": 2.0}, "highest_filled_and_lowest_empty_level_from_the_upper_vacuum_eV": {"r²SCAN+rVV10": [-4.89, -3.4], "HSE06+rVV10": [-5.5, -2.93]}, "energy_of_bending_the_sheet_alone_eV": 9.88}, "path": {"about": "From above to below, in r²SCAN+rVV10. Energies count from the landing from above, and the images' include the smearing's entropy.", "steps": [{"minimum_eV": 0.0, "height_A": 1.73, "nearest_neighbours_A": {"B": [2.27, 2.28, 2.28], "N": [2.34, 2.34, 2.35]}}, {"hop": "climbed", "top_eV": 4.48, "images_height_A": [1.73, 1.73, 1.43, 0.91, 0.0, -0.76, -1.06], "images_eV": [0.0, 0.53, 3.06, 4.09, 4.48, 3.35, 2.99], "images_cell_moment_muB": [2.0, 2.0, 2.0, 2.0, 2.0, 0.0, 0.0]}, {"minimum_eV": 2.99, "height_A": -1.06, "nearest_neighbours_A": {"B": [1.92, 2.02, 2.38], "N": [1.93, 1.99]}}, {"hop": "climbed", "top_eV": 3.19, "images_height_A": [-1.06, -1.3, -1.62, -1.79, -1.73], "images_eV": [2.99, 3.19, 2.07, 0.18, 0.0], "images_cell_moment_muB": [0.0, 0.0, 2.0, 2.0, 2.0]}, {"minimum_eV": 0.0, "height_A": -1.73, "nearest_neighbours_A": {"B": [2.27, 2.28, 2.28], "N": [2.34, 2.34, 2.35]}}], "higher_paths_tops_eV": [5.79]}, "structures": {"about": "Cartesian positions in Å, from r²SCAN+rVV10, of the guest and of 24 of the sheet's atoms about its way.", "cell": [[15.596, 0.0, 0.0], [-7.798, 13.507, 0.0], [0.0, 0.0, 14.0]], "empty": ["B 0.00 1.50 0.00", "N 1.30 0.75 0.00", "B -1.30 3.75 0.00", "N 0.00 3.00 0.00", "B 2.60 -3.00 0.00", "B 1.30 -0.75 0.00", "N 2.60 -1.50 0.00", "B 2.60 1.50 0.00", "N 3.90 0.75 0.00", "B 1.30 3.75 0.00", "N 2.60 3.00 0.00", "B 3.90 -0.75 0.00", "N -3.90 0.75 0.00", "B -2.60 -3.00 0.00", "N -1.30 -3.75 0.00", "B -3.90 -0.75 0.00", "N -2.60 -1.50 0.00", "B -2.60 1.50 0.00", "N -1.30 0.75 0.00", "N -2.60 3.00 0.00", "B 0.00 -3.00 0.00", "N 1.30 -3.75 0.00", "B -1.30 -0.75 0.00", "N 0.00 -1.50 0.00"], "landing_from_above": ["Ru 0.01 -0.01 1.72", "B 0.00 1.52 0.02", "N 1.32 0.76 -0.07", "B -1.30 3.76 0.01", "N 0.00 3.03 0.01", "B 2.61 -3.01 0.00", "B 1.32 -0.76 0.03", "N 2.62 -1.51 0.01", "B 2.62 1.51 -0.02", "N 3.91 0.75 0.00", "B 1.30 3.76 0.00", "N 2.60 3.01 0.00", "B 3.91 -0.76 0.00", "N -3.91 0.75 0.00", "B -2.61 -3.01 0.00", "N -1.30 -3.76 0.00", "B -3.91 -0.76 0.01", "N -2.62 -1.51 0.01", "B -2.62 1.51 -0.01", "N -1.32 0.76 -0.06", "N -2.60 3.01 0.00", "B 0.00 -3.02 -0.02", "N 1.30 -3.76 0.00", "B -1.32 -0.76 0.02", "N 0.00 -1.52 -0.07"], "top_of_the_path": ["Ru 0.47 -0.53 -0.28", "B -0.05 1.73 0.34", "N 1.23 1.08 0.50", "B -1.35 3.86 0.14", "N -0.05 3.17 0.18", "B 2.70 -3.19 -0.20", "B 1.58 -1.62 -1.37", "N 2.79 -1.74 -0.62", "B 2.55 1.60 0.18", "N 3.83 0.73 -0.04", "B 1.29 3.85 0.14", "N 2.59 3.09 0.11", "B 3.92 -0.78 -0.22", "N -3.95 0.81 0.10", "B -2.56 -2.98 -0.08", "N -1.28 -3.78 -0.18", "B -3.95 -0.70 0.06", "N -2.65 -1.44 0.01", "B -2.69 1.62 0.17", "N -1.40 0.92 0.28", "N -2.65 3.09 0.14", "B 0.09 -3.26 -0.55", "N 1.39 -3.91 -0.11", "B -1.50 -0.55 0.04", "N 0.35 -2.22 -1.51"]}, "run_times": ["relaxation with r²SCAN+rVV10 in our DFT code (2 atoms): 4 s on 8 vCPUs (AMD EPYC).", "starting structures, relaxed by the learned potential PET-MAD-S 1.6 (72 atoms): 56 s on 4 vCPUs (AMD EPYC).", "r²SCAN+rVV10 relaxations in our DFT code, with searches for lower electronic states, 9 runs (72 to 73 atoms): 21 to 397 s each on 16 vCPUs (AMD EPYC).", "a search for resting places and paths, by the learned potential PET-MAD-S 1.6 (73 atoms): 587 s on 8 vCPUs (AMD EPYC).", "r²SCAN+rVV10 climbing elastic band in our DFT code, with a search for lower electronic states at its top, 3 runs (73 atoms): 679 to 1,296 s each on 16 vCPUs (AMD EPYC).", "single points in our DFT code, with searches for lower electronic states, by r²SCAN+rVV10, rev-vdW-DF2, RPBE, 4 runs (1 to 73 atoms): 44 to 169 s each on 16 vCPUs (AMD EPYC).", "HSE06+rVV10 single point in our DFT code, started from r²SCAN+rVV10's, with searches for lower electronic states, 4 runs (1 to 73 atoms): 16 to 25 s each on one H200.", "single points in our DFT code, with searches for lower electronic states, by r²SCAN+rVV10 (72 atoms): 76 s on 16 vCPUs (AMD EPYC).", "r²SCAN+rVV10 relaxation of the solid metal in our DFT code (2 atoms): 12 s on 8 vCPUs (AMD EPYC)."]}